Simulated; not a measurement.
{"formula": "HfCuSiAs", "space_group": "P4/nmm", "property": "plasma frequency and Fermi velocity", "method": {"name": "r²SCAN", "program": "The DFT code and BoltzTraP2 26.3.1", "known_error": "In our tests on 28 metals, its plasma frequencies missed the measured ones by 13% in the median and were mostly too high, most of all in the magnets Fe and FeSn, at 1.7 and 2.6 times the measured."}, "notes": ["BoltzTraP2 interpolated the bands from 980 irreducible k-points. The sums over the Fermi surface are at 300 K, without spin–orbit coupling. The plasma frequency is Drude's, unscreened. All electrons are taken to have one mean free path λ, which isn't calculated. Correlations that make electrons heavier are left out."], "values": {"plasma_frequency_eV": 3.56, "rms_fermi_velocity_1e5_m_per_s": 7.26, "resistivity_times_mean_free_path_1e-16_ohm_m2": 29.8, "lowest_plasma_frequency_eV": 1.98, "highest_plasma_frequency_eV": 4.13, "resistivity_times_mean_free_path_along_best_axis_1e-16_ohm_m2": 23.2, "resistivity_times_mean_free_path_along_worst_axis_1e-16_ohm_m2": 70.8}, "structure": {"origin_choice": 2, "cell": {"a": 3.622, "c": 9.674}, "sites": [["Hf", "2c", 0.25, 0.25, 0.2813], ["Cu", "2a", 0.75, 0.25, 0], ["Si", "2b", 0.75, 0.25, 0.5], ["As", "2c", 0.25, 0.25, 0.821]], "relaxed_in": "r²SCAN", "starting_structure": "a calculated one from the Materials Project"}, "ground_state": {"method": "r²SCAN", "program": "dft", "energy_above_hull_meV_per_atom": 12, "magnetic_order": "none"}, "notes_on_the_results": {"notes": ["The plasma frequency is 4.13 eV in the ab plane and 1.98 along c, with a root mean square of 3.56.", "The resistivity times λ is 23.2 × 10⁻¹⁶ Ω m² in the ab plane and 70.8 along c, with a harmonic mean of 29.8."]}, "run_times": {"this_property": ["r²SCAN single point with band energies, 2 runs (8 atoms, 384 k-points): 17 s (bands at 165 k-points) and 19 s (bands at 72 k-points) on 4 vCPUs (AMD EPYC).", "r²SCAN single point with band energies, 5 runs (8 atoms, 384 k-points): from 14 s (bands at 320 k-points) to 32 s (bands at 980 k-points) on 16 vCPUs, summing to 1.7 min.", "BoltzTraP2, band interpolation and Boltzmann transport, 4 runs (8 atoms, 4 bands): from 5 s (72 irreducible k-points) to 8 s (980 irreducible k-points) on 4 vCPUs (Intel Xeon), summing to 24 s.", "Together these used 31 vCPU-minutes."]}}